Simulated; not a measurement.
{"series": "On CoCl₂(10-14) with one added CoCl₂ unit, one Co atom takes one C₂H₅ after another", "what_changes": "their number", "about": "These values are gathered from the members' own records, and the series may have further members that aren't given here. A pair of members is compared in the methods that have both. The methods disagree on it if two put it in opposite orders, each by more than any stated margin, and it's otherwise too close to tell if one is within that margin. Signs are counted likewise. A percentage is null where the mean size is within the margin. Agreement between methods doesn't show that they're right.", "quantities": [{"quantity": "the energy to take up the last ligand from its acid, in eV", "methods_and_checks": ["A model of a step in thermal atomic layer etching. Materials and reagents are varied systematically, so this pair needn't be a known or workable etch. Each value is the energy of its equation's right side less the left, so a large positive one is a very unfavourable step. What isn't in square brackets is a gas. Each gas is the one written molecule, though some would condense or form dimers, as those of Al and Ga do strongly. Plane-wave PAW DFT, with no zero-point terms. Learned potentials proposed the structures, r²SCAN+rVV10 converged them, and any other method is a single point on those. RPBE has no dispersion term, so can put a state that dispersion binds, as it does a large adsorbed molecule, far too high. This sort missed our check against the temperatures at which chlorosilanes and TiCl₄ begin to etch fluoride powders, which tests only an order. Over 17 cases, the energy of an atom's whole removal from one flat face in r²SCAN+rVV10 put 28 of 38 like pairs (74%) in the measured order, where the mark was 75% and chance gives 50%. Those cases rest on seven slabs, and no other ligand or sort of surface was tested. With two or more ligands on the atom, one search alone can miss a far lower form. "], "members": [{"member": "1", "note": "[surface] + C₂H₆ → [Co with 1 C₂H₅] + HCl. It starts from a rebuilt surface, 0.15 eV below the prepared one in r²SCAN+rVV10, in which the Co atom has moved 2.9 Å and has 4 Cl as neighbours. In r²SCAN+rVV10 another spin of the surface lies within 0.3 eV, which the other methods didn't calculate and may prefer. With 1 C₂H₅, the Co atom has moved 2.7 Å from its place in the rebuilt surface. HSE06-D3(BJ), RPBE and rev-vdW-DF2 are less sure here.", "r²SCAN+rVV10": 1.77, "HSE06-D3(BJ)": 2.38, "rev-vdW-DF2": 1.13, "RPBE": 1.42}, {"member": "2", "note": "[Co with 1 C₂H₅] + C₂H₆ → [Co with 2 C₂H₅] + HCl. It starts from a rebuilt surface, 0.15 eV below the prepared one in r²SCAN+rVV10, in which the Co atom has moved 2.9 Å and has 4 Cl as neighbours. In r²SCAN+rVV10 another spin of the surface lies within 0.3 eV, which the other methods didn't calculate and may prefer. With 1 C₂H₅, the Co atom has moved 2.7 Å from its place in the rebuilt surface. With 2 C₂H₅, the Co atom has moved 3.1 Å from its place in the rebuilt surface. HSE06-D3(BJ), RPBE and rev-vdW-DF2 are less sure here.", "r²SCAN+rVV10": 1.6, "HSE06-D3(BJ)": 1.71, "rev-vdW-DF2": 1.4, "RPBE": 1.73}], "agreement": {"margin": 0.03, "all methods but RPBE": {"on_each_member's_sign": {"agree": 2, "disagree": 0}, "on_each_pair's_order": {"agree": 0, "disagree": 1}}, "all methods": {"on_each_member's_sign": {"agree": 2, "disagree": 0}, "on_each_pair's_order": {"agree": 0, "disagree": 1}}, "HSE06-D3(BJ) against r²SCAN+rVV10": {"on_each_member's_sign": {"agree": 2, "disagree": 0}, "on_each_pair's_order": {"agree": 1, "disagree": 0}, "mean_difference": 0.36, "mean_absolute_difference_as_percent_of_the_mean_size": 21.4, "mean_absolute_difference_in_changes_between_members_as_percent_of_their_mean_size": 294.1}, "rev-vdW-DF2 against r²SCAN+rVV10": {"on_each_member's_sign": {"agree": 2, "disagree": 0}, "on_each_pair's_order": {"agree": 0, "disagree": 1}, "mean_difference": -0.42, "mean_absolute_difference_as_percent_of_the_mean_size": 24.9, "mean_absolute_difference_in_changes_between_members_as_percent_of_their_mean_size": 258.8}, "RPBE against r²SCAN+rVV10": {"on_each_member's_sign": {"agree": 2, "disagree": 0}, "on_each_pair's_order": {"agree": 0, "disagree": 1}, "mean_difference": -0.11, "mean_absolute_difference_as_percent_of_the_mean_size": 14.2, "mean_absolute_difference_in_changes_between_members_as_percent_of_their_mean_size": 282.4}}}, {"quantity": "the energy for the atom to leave with its ligands, in eV", "methods_and_checks": ["A model of a step in thermal atomic layer etching. Materials and reagents are varied systematically, so this pair needn't be a known or workable etch. Each value is the energy of its equation's right side less the left, so a large positive one is a very unfavourable step. What isn't in square brackets is a gas. Each gas is the one written molecule, though some would condense or form dimers, as those of Al and Ga do strongly. Plane-wave PAW DFT, with no zero-point terms. Learned potentials proposed the structures, r²SCAN+rVV10 converged them, and any other method is a single point on those. RPBE has no dispersion term, so can put a state that dispersion binds, as it does a large adsorbed molecule, far too high. This sort missed our check against the temperatures at which chlorosilanes and TiCl₄ begin to etch fluoride powders, which tests only an order. Over 17 cases, the energy of an atom's whole removal from one flat face in r²SCAN+rVV10 put 28 of 38 like pairs (74%) in the measured order, where the mark was 75% and chance gives 50%. Those cases rest on seven slabs, and no other ligand or sort of surface was tested. With two or more ligands on the atom, one search alone can miss a far lower form. "], "members": [{"member": "1", "note": "[Co with 1 C₂H₅] → [vacancy] + CoCl(C₂H₅). It starts from a rebuilt surface, 0.15 eV below the prepared one in r²SCAN+rVV10, in which the Co atom has moved 2.9 Å and has 4 Cl as neighbours. In r²SCAN+rVV10 another spin of the surface lies within 0.3 eV, which the other methods didn't calculate and may prefer. With 1 C₂H₅, the Co atom has moved 2.7 Å from its place in the rebuilt surface. In r²SCAN+rVV10 another spin of CoCl(C₂H₅) lies within 0.3 eV, which the other methods didn't calculate and may prefer. The Co ion's spin changes, on which methods differ much. HSE06-D3(BJ), RPBE and rev-vdW-DF2 are less sure here.", "r²SCAN+rVV10": 1.74, "HSE06-D3(BJ)": 0.98, "rev-vdW-DF2": 2.17, "RPBE": 0.83}, {"member": "2", "note": "[Co with 2 C₂H₅] → [vacancy] + Co(C₂H₅)₂. It starts from a rebuilt surface, 0.15 eV below the prepared one in r²SCAN+rVV10, in which the Co atom has moved 2.9 Å and has 4 Cl as neighbours. With 2 C₂H₅, the Co atom has moved 3.1 Å from its place in the rebuilt surface. In r²SCAN+rVV10 another spin of Co(C₂H₅)₂ lies within 0.3 eV, which the other methods didn't calculate and may prefer. HSE06-D3(BJ), RPBE and rev-vdW-DF2 are less sure here.", "r²SCAN+rVV10": 1.97, "HSE06-D3(BJ)": 1.53, "rev-vdW-DF2": 2.13, "RPBE": 0.81}], "agreement": {"margin": 0.03, "all methods but RPBE": {"on_each_member's_sign": {"agree": 2, "disagree": 0}, "on_each_pair's_order": {"agree": 0, "disagree": 1}}, "all methods": {"on_each_member's_sign": {"agree": 2, "disagree": 0}, "on_each_pair's_order": {"agree": 0, "disagree": 1}}, "HSE06-D3(BJ) against r²SCAN+rVV10": {"on_each_member's_sign": {"agree": 2, "disagree": 0}, "on_each_pair's_order": {"agree": 1, "disagree": 0}, "mean_difference": -0.6, "mean_absolute_difference_as_percent_of_the_mean_size": 32.3, "mean_absolute_difference_in_changes_between_members_as_percent_of_their_mean_size": 139.1}, "rev-vdW-DF2 against r²SCAN+rVV10": {"on_each_member's_sign": {"agree": 2, "disagree": 0}, "on_each_pair's_order": {"agree": 0, "disagree": 1}, "mean_difference": 0.295, "mean_absolute_difference_as_percent_of_the_mean_size": 15.9, "mean_absolute_difference_in_changes_between_members_as_percent_of_their_mean_size": 117.4}, "RPBE against r²SCAN+rVV10": {"on_each_member's_sign": {"agree": 2, "disagree": 0}, "on_each_pair's_order": {"agree": 0, "disagree": 0, "too_close_to_tell": 1}, "mean_difference": -1.03, "mean_absolute_difference_as_percent_of_the_mean_size": 55.8, "mean_absolute_difference_in_changes_between_members_as_percent_of_their_mean_size": 108.7}}}, {"quantity": "the energy of the whole removal from this site, in eV", "methods_and_checks": ["A model of a step in thermal atomic layer etching. Materials and reagents are varied systematically, so this pair needn't be a known or workable etch. Each value is the energy of its equation's right side less the left, so a large positive one is a very unfavourable step. What isn't in square brackets is a gas. Each gas is the one written molecule, though some would condense or form dimers, as those of Al and Ga do strongly. Plane-wave PAW DFT, with no zero-point terms. Learned potentials proposed the structures, r²SCAN+rVV10 converged them, and any other method is a single point on those. RPBE has no dispersion term, so can put a state that dispersion binds, as it does a large adsorbed molecule, far too high. This sort missed our check against the temperatures at which chlorosilanes and TiCl₄ begin to etch fluoride powders, which tests only an order. Over 17 cases, the energy of an atom's whole removal from one flat face in r²SCAN+rVV10 put 28 of 38 like pairs (74%) in the measured order, where the mark was 75% and chance gives 50%. Those cases rest on seven slabs, and no other ligand or sort of surface was tested. With two or more ligands on the atom, one search alone can miss a far lower form. "], "members": [{"member": "1", "note": "[surface] + C₂H₆ → [vacancy] + CoCl(C₂H₅) + HCl. It starts from a rebuilt surface, 0.15 eV below the prepared one in r²SCAN+rVV10, in which the Co atom has moved 2.9 Å and has 4 Cl as neighbours. In r²SCAN+rVV10 another spin of CoCl(C₂H₅) lies within 0.3 eV, which the other methods didn't calculate and may prefer. HSE06-D3(BJ), RPBE and rev-vdW-DF2 are less sure here.", "r²SCAN+rVV10": 3.51, "HSE06-D3(BJ)": 3.36, "rev-vdW-DF2": 3.3, "RPBE": 2.24, "ωB97M-V": 3.35}, {"member": "2", "note": "[surface] + 2 C₂H₆ → [vacancy] + Co(C₂H₅)₂ + 2 HCl. It starts from a rebuilt surface, 0.15 eV below the prepared one in r²SCAN+rVV10, in which the Co atom has moved 2.9 Å and has 4 Cl as neighbours. In r²SCAN+rVV10 another spin of Co(C₂H₅)₂ lies within 0.3 eV, which the other methods didn't calculate and may prefer. The Co ion's spin changes, on which methods differ much. HSE06-D3(BJ), RPBE and rev-vdW-DF2 are less sure here.", "r²SCAN+rVV10": 5.35, "HSE06-D3(BJ)": 5.62, "rev-vdW-DF2": 4.66, "RPBE": 3.96, "ωB97M-V": 5.63}], "agreement": {"margin": 0.03, "all methods but RPBE": {"on_each_member's_sign": {"agree": 2, "disagree": 0}, "on_each_pair's_order": {"agree": 1, "disagree": 0}}, "all methods": {"on_each_member's_sign": {"agree": 2, "disagree": 0}, "on_each_pair's_order": {"agree": 1, "disagree": 0}}, "HSE06-D3(BJ) against r²SCAN+rVV10": {"on_each_member's_sign": {"agree": 2, "disagree": 0}, "on_each_pair's_order": {"agree": 1, "disagree": 0}, "mean_difference": 0.06, "mean_absolute_difference_as_percent_of_the_mean_size": 4.7, "mean_absolute_difference_in_changes_between_members_as_percent_of_their_mean_size": 22.8}, "rev-vdW-DF2 against r²SCAN+rVV10": {"on_each_member's_sign": {"agree": 2, "disagree": 0}, "on_each_pair's_order": {"agree": 1, "disagree": 0}, "mean_difference": -0.45, "mean_absolute_difference_as_percent_of_the_mean_size": 10.2, "mean_absolute_difference_in_changes_between_members_as_percent_of_their_mean_size": 26.1}, "ωB97M-V against r²SCAN+rVV10": {"on_each_member's_sign": {"agree": 2, "disagree": 0}, "on_each_pair's_order": {"agree": 1, "disagree": 0}, "mean_difference": 0.06, "mean_absolute_difference_as_percent_of_the_mean_size": 5.0, "mean_absolute_difference_in_changes_between_members_as_percent_of_their_mean_size": 23.9}, "RPBE against r²SCAN+rVV10": {"on_each_member's_sign": {"agree": 2, "disagree": 0}, "on_each_pair's_order": {"agree": 1, "disagree": 0}, "mean_difference": -1.33, "mean_absolute_difference_as_percent_of_the_mean_size": 30.0, "mean_absolute_difference_in_changes_between_members_as_percent_of_their_mean_size": 6.5}}}, {"quantity": "the energy of the whole removal from the bulk crystal, in eV", "methods_and_checks": ["A model of a step in thermal atomic layer etching. Materials and reagents are varied systematically, so this pair needn't be a known or workable etch. Each value is the energy of its equation's right side less the left, so a large positive one is a very unfavourable step. What isn't in square brackets is a gas. Each gas is the one written molecule, though some would condense or form dimers, as those of Al and Ga do strongly. Plane-wave PAW DFT, with no zero-point terms. Learned potentials proposed the structures, r²SCAN+rVV10 converged them, and any other method is a single point on those. RPBE has no dispersion term, so can put a state that dispersion binds, as it does a large adsorbed molecule, far too high. This sort missed our check against the temperatures at which chlorosilanes and TiCl₄ begin to etch fluoride powders, which tests only an order. Over 17 cases, the energy of an atom's whole removal from one flat face in r²SCAN+rVV10 put 28 of 38 like pairs (74%) in the measured order, where the mark was 75% and chance gives 50%. Those cases rest on seven slabs, and no other ligand or sort of surface was tested. With two or more ligands on the atom, one search alone can miss a far lower form. "], "members": [{"member": "1", "note": "[Co's share of the crystal] + C₂H₆ → CoCl(C₂H₅) + HCl. In r²SCAN+rVV10 another spin of CoCl(C₂H₅) lies within 0.3 eV, which the other methods didn't calculate and may prefer.", "r²SCAN+rVV10": 4.25, "HSE06-D3(BJ)": 4.33, "rev-vdW-DF2": 3.75, "RPBE": 2.64, "ωB97M-V": 4.4}, {"member": "2", "note": "[Co's share of the crystal] + 2 C₂H₆ → Co(C₂H₅)₂ + 2 HCl. In r²SCAN+rVV10 another spin of Co(C₂H₅)₂ lies within 0.3 eV, which the other methods didn't calculate and may prefer. The Co ion's spin changes, on which methods differ much.", "r²SCAN+rVV10": 6.1, "HSE06-D3(BJ)": 6.59, "rev-vdW-DF2": 5.11, "RPBE": 4.36, "ωB97M-V": 6.68}], "agreement": {"margin": 0.03, "all methods but RPBE": {"on_each_member's_sign": {"agree": 2, "disagree": 0}, "on_each_pair's_order": {"agree": 1, "disagree": 0}}, "all methods": {"on_each_member's_sign": {"agree": 2, "disagree": 0}, "on_each_pair's_order": {"agree": 1, "disagree": 0}}, "HSE06-D3(BJ) against r²SCAN+rVV10": {"on_each_member's_sign": {"agree": 2, "disagree": 0}, "on_each_pair's_order": {"agree": 1, "disagree": 0}, "mean_difference": 0.285, "mean_absolute_difference_as_percent_of_the_mean_size": 5.5, "mean_absolute_difference_in_changes_between_members_as_percent_of_their_mean_size": 22.2}, "rev-vdW-DF2 against r²SCAN+rVV10": {"on_each_member's_sign": {"agree": 2, "disagree": 0}, "on_each_pair's_order": {"agree": 1, "disagree": 0}, "mean_difference": -0.745, "mean_absolute_difference_as_percent_of_the_mean_size": 14.4, "mean_absolute_difference_in_changes_between_members_as_percent_of_their_mean_size": 26.5}, "ωB97M-V against r²SCAN+rVV10": {"on_each_member's_sign": {"agree": 2, "disagree": 0}, "on_each_pair's_order": {"agree": 1, "disagree": 0}, "mean_difference": 0.365, "mean_absolute_difference_as_percent_of_the_mean_size": 7.1, "mean_absolute_difference_in_changes_between_members_as_percent_of_their_mean_size": 23.2}, "RPBE against r²SCAN+rVV10": {"on_each_member's_sign": {"agree": 2, "disagree": 0}, "on_each_pair's_order": {"agree": 1, "disagree": 0}, "mean_difference": -1.67, "mean_absolute_difference_as_percent_of_the_mean_size": 32.4, "mean_absolute_difference_in_changes_between_members_as_percent_of_their_mean_size": 7.0}}}]}